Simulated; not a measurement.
{"formula": "BaEr2ZnO5", "space_group": "Pnma", "property": "permittivity and refractive index", "units": {}, "notes": ["The starting structure is a measured one from the Crystallography Open Database, with 36 atoms in the primitive cell.", "Our PAW files hold the 4f electrons of Er in the core, as those of a trivalent ion, so its 4f moments and levels are left out unless a method treats that shell by name.", "A method without structure_from relaxed the crystal itself. Its time sums all of its runs on this crystal, with any search of magnetic orders. A method with structure_from starts from that ground state, whose runs its time leaves out, and so does one with relaxed_again_from, which then relaxes the crystal by its own method. Runs on elements and free atoms, which many crystals share, are mostly left out too. Machines differ, so like runs' times can differ severalfold. K-points are counted before symmetry."], "notes_on_several_methods": [{"methods": ["B3LYP", "HSE06", "HSE06+D3", "HSEsol", "PBE0", "r²SCAN0", "r²SCANh"], "note": "The force constants come from a coarser k-mesh than usual, and are corrected by the change that r²SCAN shows between the two."}], "calculated": {"the local density approximation": [{"method": "LDA", "program": "our DFT code", "structure_from": "LDA", "calculation": "the dielectric response", "qualified_as": {"refractive index": "of the electrons alone, at long wavelengths", "birefringence": "of the electrons alone, at long wavelengths; in size"}, "values": {"static permittivity": 18.3, "electronic permittivity": 4.6, "refractive index": 2.15, "birefringence": 0.0218}, "details": {"static permittivity": "a mean over directions, with 17.4 along a, 19.8 along b and 17.6 along c of the calculated Pnma cell", "electronic permittivity": "a mean over directions, with 4.65 along a, 4.6 along b and 4.56 along c of the calculated Pnma cell", "refractive index": "a mean over directions, with 2.16 along a, 2.15 along b and 2.14 along c of the calculated Pnma cell"}, "vCPU_hours": 3.7, "longest_run": "Our DFT code, LDA DFPT Γ-point phonons, permittivity and Born charges with their ground state (36 atoms, 24 k-points, 192-point k-mesh for the field's response in a reduced basis): 14 min on 16 vCPUs (AMD EPYC)"}], "GGAs": [{"method": "BLYP", "program": "our DFT code", "structure_from": "BLYP", "calculation": "the dielectric response", "qualified_as": {"refractive index": "of the electrons alone, at long wavelengths", "birefringence": "of the electrons alone, at long wavelengths; in size"}, "values": {"static permittivity": 24.5, "electronic permittivity": 4.38, "refractive index": 2.09, "birefringence": 0.0206}, "details": {"static permittivity": "a mean over directions, with 22.9 along a, 27.7 along b and 22.9 along c of the calculated Pnma cell", "electronic permittivity": "a mean over directions, with 4.41 along a, 4.41 along b and 4.33 along c of the calculated Pnma cell", "refractive index": "a mean over directions, with 2.1 along a, 2.1 along b and 2.08 along c of the calculated Pnma cell"}, "vCPU_hours": 3.3, "longest_run": "Our DFT code, BLYP DFPT Γ-point phonons, permittivity and Born charges with their ground state (36 atoms, 16 k-points, 72-point k-mesh for the field's response in a reduced basis): 12 min on 16 vCPUs (AMD EPYC)"}, {"method": "PBE", "program": "our DFT code", "structure_from": "PBE", "calculation": "the dielectric response", "qualified_as": {"refractive index": "of the electrons alone, at long wavelengths", "birefringence": "of the electrons alone, at long wavelengths; in size"}, "values": {"static permittivity": 22.2, "electronic permittivity": 4.52, "refractive index": 2.13, "birefringence": 0.0218}, "details": {"static permittivity": "a mean over directions, with 20.8 along a, 24.4 along b and 21.3 along c of the calculated Pnma cell", "electronic permittivity": "a mean over directions, with 4.55 along a, 4.53 along b and 4.46 along c of the calculated Pnma cell", "refractive index": "a mean over directions, with 2.13 along a, 2.13 along b and 2.11 along c of the calculated Pnma cell"}, "vCPU_hours": 4.0, "longest_run": "Our DFT code, PBE DFPT Γ-point phonons, permittivity and Born charges with their ground state (36 atoms, 24 k-points, 192-point k-mesh for the field's response in a reduced basis): 15 min on 16 vCPUs (AMD EPYC)"}, {"method": "PBEsol", "program": "our DFT code", "structure_from": "PBEsol", "calculation": "the dielectric response", "qualified_as": {"refractive index": "of the electrons alone, at long wavelengths", "birefringence": "of the electrons alone, at long wavelengths; in size"}, "values": {"static permittivity": 19.8, "electronic permittivity": 4.6, "refractive index": 2.15, "birefringence": 0.0223}, "details": {"static permittivity": "a mean over directions, with 18.7 along a, 21.5 along b and 19.1 along c of the calculated Pnma cell", "electronic permittivity": "a mean over directions, with 4.65 along a, 4.61 along b and 4.55 along c of the calculated Pnma cell", "refractive index": "a mean over directions, with 2.16 along a, 2.15 along b and 2.13 along c of the calculated Pnma cell"}, "vCPU_hours": 6.9, "longest_run": "Our DFT code, PBEsol DFPT Γ-point phonons, permittivity and Born charges with their ground state (36 atoms, 24 k-points, 192-point k-mesh for the field's response in a reduced basis): 26 min on 16 vCPUs (Intel Xeon)"}, {"method": "revPBE", "program": "our DFT code", "structure_from": "revPBE", "calculation": "the dielectric response", "qualified_as": {"refractive index": "of the electrons alone, at long wavelengths", "birefringence": "of the electrons alone, at long wavelengths; in size"}, "values": {"static permittivity": 24.3, "electronic permittivity": 4.48, "refractive index": 2.12, "birefringence": 0.021}, "details": {"static permittivity": "a mean over directions, with 22.6 along a, 27.2 along b and 23.2 along c of the calculated Pnma cell", "electronic permittivity": "a mean over directions, with 4.52 along a, 4.5 along b and 4.43 along c of the calculated Pnma cell", "refractive index": "a mean over directions, with 2.13 along a, 2.12 along b and 2.1 along c of the calculated Pnma cell"}, "vCPU_hours": 3.5, "longest_run": "Our DFT code, revPBE DFPT Γ-point phonons, permittivity and Born charges with their ground state (36 atoms, 16 k-points, 72-point k-mesh for the field's response in a reduced basis): 13 min on 16 vCPUs (AMD EPYC)"}, {"method": "RPBE", "program": "our DFT code", "structure_from": "RPBE", "calculation": "the dielectric response", "qualified_as": {"refractive index": "of the electrons alone, at long wavelengths", "birefringence": "of the electrons alone, at long wavelengths; in size"}, "values": {"static permittivity": 25.2, "electronic permittivity": 4.47, "refractive index": 2.11, "birefringence": 0.0206}, "details": {"static permittivity": "a mean over directions, with 23.3 along a, 28.4 along b and 24 along c of the calculated Pnma cell", "electronic permittivity": "a mean over directions, with 4.5 along a, 4.49 along b and 4.42 along c of the calculated Pnma cell", "refractive index": "a mean over directions, with 2.12 along a, 2.12 along b and 2.1 along c of the calculated Pnma cell"}, "vCPU_hours": 3.9, "longest_run": "Our DFT code, RPBE DFPT Γ-point phonons, permittivity and Born charges with their ground state (36 atoms, 16 k-points, 72-point k-mesh for the field's response in a reduced basis): 15 min on 16 vCPUs (AMD EPYC)"}], "GGAs with dispersion forces": [{"method": "PBE+D3", "program": "our DFT code", "structure_from": "PBE+D3", "calculation": "the dielectric response", "qualified_as": {"refractive index": "of the electrons alone, at long wavelengths", "birefringence": "of the electrons alone, at long wavelengths; in size"}, "values": {"static permittivity": 20.2, "electronic permittivity": 4.53, "refractive index": 2.13, "birefringence": 0.023}, "details": {"static permittivity": "a mean over directions, with 19 along a, 22 along b and 19.4 along c of the calculated Pnma cell", "electronic permittivity": "a mean over directions, with 4.57 along a, 4.54 along b and 4.47 along c of the calculated Pnma cell", "refractive index": "a mean over directions, with 2.14 along a, 2.13 along b and 2.11 along c of the calculated Pnma cell"}, "vCPU_hours": 4.4, "longest_run": "Our DFT code, PBE+D3 DFPT Γ-point phonons, permittivity and Born charges with their ground state (36 atoms, 24 k-points, 192-point k-mesh for the field's response in a reduced basis): 17 min on 16 vCPUs (AMD EPYC)"}, {"method": "revPBE+D3", "program": "our DFT code", "structure_from": "revPBE+D3", "calculation": "the dielectric response", "qualified_as": {"refractive index": "of the electrons alone, at long wavelengths", "birefringence": "of the electrons alone, at long wavelengths; in size"}, "values": {"static permittivity": 20.1, "electronic permittivity": 4.5, "refractive index": 2.12, "birefringence": 0.0236}, "details": {"static permittivity": "a mean over directions, with 19 along a, 22 along b and 19.4 along c of the calculated Pnma cell", "electronic permittivity": "a mean over directions, with 4.55 along a, 4.51 along b and 4.45 along c of the calculated Pnma cell", "refractive index": "a mean over directions, with 2.13 along a, 2.12 along b and 2.11 along c of the calculated Pnma cell"}, "vCPU_hours": 5.2, "longest_run": "Our DFT code, revPBE+D3 DFPT Γ-point phonons, permittivity and Born charges with their ground state (36 atoms, 24 k-points, 192-point k-mesh for the field's response in a reduced basis): 19 min on 16 vCPUs (Intel Xeon)"}], "meta-GGAs": [{"method": "r²SCAN", "program": "VASP 6.6.1", "structure_from": "r²SCAN", "calculation": "the dielectric response", "qualified_as": {"refractive index": "of the electrons alone, at long wavelengths", "birefringence": "of the electrons alone, at long wavelengths; in size"}, "notes": ["VASP calculated the response to a field from finite fields, and the vibrations at Γ from displacements in r²SCAN, for the crystal as our DFT code relaxed it."], "values": {"static permittivity": 18.5, "electronic permittivity": 4.18, "refractive index": 2.05, "birefringence": 0.0184}, "details": {"static permittivity": "a mean over directions, with 17.6 along a, 19.9 along b and 18 along c of the calculated Pnma cell", "electronic permittivity": "a mean over directions, with 4.22 along a, 4.18 along b and 4.14 along c of the calculated Pnma cell", "refractive index": "a mean over directions, with 2.05 along a, 2.04 along b and 2.04 along c of the calculated Pnma cell"}}, {"method": "r²SCAN", "program": "our DFT code", "structure_from": "r²SCAN", "calculation": "the dielectric response", "qualified_as": {"refractive index": "of the electrons alone, at long wavelengths", "birefringence": "of the electrons alone, at long wavelengths; in size"}, "values": {"static permittivity": 18.3, "electronic permittivity": 4.19, "refractive index": 2.05, "birefringence": 0.0184}, "details": {"static permittivity": "a mean over directions, with 17.4 along a, 19.7 along b and 17.8 along c of the calculated Pnma cell", "electronic permittivity": "a mean over directions, with 4.23 along a, 4.2 along b and 4.15 along c of the calculated Pnma cell", "refractive index": "a mean over directions, with 2.06 along a, 2.05 along b and 2.04 along c of the calculated Pnma cell"}, "vCPU_hours": 4.7, "longest_run": "Our DFT code, r²SCAN DFPT Γ-point phonons, permittivity and Born charges with their ground state (36 atoms, 24 k-points, 96-point k-mesh for the field's response in a reduced basis): 18 min on 16 vCPUs (AMD EPYC)"}, {"method": "r²SCAN", "program": "our DFT code", "structure_from": "r²SCAN+rVV10", "calculation": "the dielectric response", "qualified_as": {"refractive index": "of the electrons alone, at long wavelengths", "birefringence": "of the electrons alone, at long wavelengths; in size"}, "values": {"electronic permittivity": 4.2, "refractive index": 2.05, "birefringence": 0.0189}, "details": {"electronic permittivity": "a mean over directions, with 4.24 along a, 4.2 along b and 4.16 along c of the calculated Pnma cell", "refractive index": "a mean over directions, with 2.06 along a, 2.05 along b and 2.04 along c of the calculated Pnma cell"}, "vCPU_hours": 6.8, "longest_run": "Our DFT code, r²SCAN+rVV10 finite-difference Γ-point phonons with their ground state (36 atoms, 24 k-points): 21 min on 16 vCPUs (AMD EPYC)", "time_is_shared_with": ["r²SCAN+rVV10"]}, {"method": "r²SCAN", "program": "our DFT code", "structure_from": "r²SCAN+D4", "calculation": "the dielectric response", "qualified_as": {"refractive index": "of the electrons alone, at long wavelengths", "birefringence": "of the electrons alone, at long wavelengths; in size"}, "values": {"electronic permittivity": 4.2, "refractive index": 2.05, "birefringence": 0.0186}, "details": {"electronic permittivity": "a mean over directions, with 4.23 along a, 4.2 along b and 4.16 along c of the calculated Pnma cell", "refractive index": "a mean over directions, with 2.06 along a, 2.05 along b and 2.04 along c of the calculated Pnma cell"}, "vCPU_hours": 3.4, "longest_run": "Our DFT code, r²SCAN+D4 finite-difference Γ-point phonons with their ground state (36 atoms, 24 k-points): 9.0 min on 16 vCPUs (AMD EPYC)", "time_is_shared_with": ["r²SCAN+D4"]}, {"method": "r²SCAN+D3", "program": "our DFT code", "structure_from": "r²SCAN+D3", "calculation": "the dielectric response", "qualified_as": {"refractive index": "of the electrons alone, at long wavelengths", "birefringence": "of the electrons alone, at long wavelengths; in size"}, "values": {"static permittivity": 17.7, "electronic permittivity": 4.2, "refractive index": 2.05, "birefringence": 0.0188}, "details": {"static permittivity": "a mean over directions, with 16.8 along a, 19 along b and 17.2 along c of the calculated Pnma cell", "electronic permittivity": "a mean over directions, with 4.24 along a, 4.2 along b and 4.16 along c of the calculated Pnma cell", "refractive index": "a mean over directions, with 2.06 along a, 2.05 along b and 2.04 along c of the calculated Pnma cell"}, "vCPU_hours": 6.7, "longest_run": "Our DFT code, r²SCAN+D3 DFPT Γ-point phonons, permittivity and Born charges with their ground state (36 atoms, 24 k-points, 96-point k-mesh for the field's response in a reduced basis): 25 min on 16 vCPUs (Intel Xeon)"}, {"method": "r²SCAN+D4", "program": "our DFT code", "structure_from": "r²SCAN+D4", "calculation": "the dielectric response", "values": {"static permittivity": 18.0}, "details": {"static permittivity": "a mean over directions, with 17.1 along a, 19.3 along b and 17.5 along c of the calculated Pnma cell"}, "vCPU_hours": 3.4, "longest_run": "Our DFT code, r²SCAN+D4 finite-difference Γ-point phonons with their ground state (36 atoms, 24 k-points): 9.0 min on 16 vCPUs (AMD EPYC)", "time_is_shared_with": ["r²SCAN"]}, {"method": "r²SCAN+rVV10", "program": "our DFT code", "structure_from": "r²SCAN+rVV10", "calculation": "the dielectric response", "values": {"static permittivity": 17.4}, "details": {"static permittivity": "a mean over directions, with 16.6 along a, 18.7 along b and 17 along c of the calculated Pnma cell"}, "vCPU_hours": 6.8, "longest_run": "Our DFT code, r²SCAN+rVV10 finite-difference Γ-point phonons with their ground state (36 atoms, 24 k-points): 21 min on 16 vCPUs (AMD EPYC)", "time_is_shared_with": ["r²SCAN"]}], "hybrid functionals": [{"method": "B3LYP", "program": "our DFT code", "structure_from": "B3LYP", "calculation": "the dielectric response", "qualified_as": {"refractive index": "of the electrons alone, at long wavelengths", "birefringence": "of the electrons alone, at long wavelengths; in size"}, "caution": "Some of these results are doubtful; see the notes after them.", "values": {"static permittivity": 20.8, "electronic permittivity": 3.94, "refractive index": 1.98, "birefringence": 0.0155}, "details": {"static permittivity": "a mean over directions, with 19.5 along a, 23 along b and 20 along c of the calculated Pnma cell", "electronic permittivity": "a mean over directions, with 3.96 along a, 3.95 along b and 3.9 along c of the calculated Pnma cell", "refractive index": "a mean over directions, with 1.99 along a, 1.99 along b and 1.98 along c of the calculated Pnma cell"}, "vCPU_hours": 31, "longest_run": "Our DFT code, B3LYP DFPT Γ-point phonons with their ground state (36 atoms, 8 k-points): 36 min on 32 vCPUs (Intel Xeon)", "notes_on_the_results": {"notes": ["The field's k-mesh was a little too coarse. So the response is corrected by two thirds of the change that r²SCAN shows from that mesh to a converged one, since HSE06's electronic permittivity changed by about that share in our tests."]}}, {"method": "HSE06", "program": "our DFT code", "structure_from": "HSE06", "calculation": "the dielectric response", "qualified_as": {"refractive index": "of the electrons alone, at long wavelengths", "birefringence": "of the electrons alone, at long wavelengths; in size"}, "caution": "Some of these results are doubtful; see the notes after them.", "values": {"static permittivity": 19.3, "electronic permittivity": 3.98, "refractive index": 1.99, "birefringence": 0.0152}, "details": {"static permittivity": "a mean over directions, with 18.1 along a, 20.8 along b and 18.9 along c of the calculated Pnma cell", "electronic permittivity": "a mean over directions, with 4.01 along a, 3.98 along b and 3.95 along c of the calculated Pnma cell", "refractive index": "a mean over directions, with 2 along a, 2 along b and 1.99 along c of the calculated Pnma cell"}, "vCPU_hours": 25, "longest_run": "Our DFT code, HSE06 DFPT Γ-point phonons with their ground state (36 atoms, 8 k-points): 46 min on 16 vCPUs (AMD EPYC)", "notes_on_the_results": {"notes": ["The field's k-mesh was a little too coarse. So the response is corrected by two thirds of the change that r²SCAN shows from that mesh to a converged one, since HSE06's electronic permittivity changed by about that share in our tests."]}}, {"method": "HSE06+D3", "program": "our DFT code", "structure_from": "HSE06+D3", "calculation": "the dielectric response", "qualified_as": {"refractive index": "of the electrons alone, at long wavelengths", "birefringence": "of the electrons alone, at long wavelengths; in size"}, "values": {"static permittivity": 17.1, "electronic permittivity": 3.98, "refractive index": 1.99, "birefringence": 0.0148}, "details": {"static permittivity": "a mean over directions, with 16.2 along a, 18.4 along b and 16.8 along c of the calculated Pnma cell", "electronic permittivity": "a mean over directions, with 4.01 along a, 3.98 along b and 3.95 along c of the calculated Pnma cell", "refractive index": "a mean over directions, with 2 along a, 1.99 along b and 1.99 along c of the calculated Pnma cell"}, "vCPU_hours": 27, "longest_run": "Our DFT code, HSE06+D3 DFPT Γ-point phonons with their ground state (36 atoms, 8 k-points): 74 min on 16 vCPUs (AMD EPYC)"}, {"method": "HSEsol", "program": "our DFT code", "structure_from": "HSEsol", "calculation": "the dielectric response", "qualified_as": {"refractive index": "of the electrons alone, at long wavelengths", "birefringence": "of the electrons alone, at long wavelengths; in size"}, "values": {"static permittivity": 17.7, "electronic permittivity": 4.01, "refractive index": 2.0, "birefringence": 0.0138}, "details": {"static permittivity": "a mean over directions, with 16.8 along a, 19 along b and 17.4 along c of the calculated Pnma cell", "electronic permittivity": "a mean over directions, with 4.03 along a, 4.01 along b and 3.98 along c of the calculated Pnma cell", "refractive index": "a mean over directions, with 2.01 along a, 2 along b and 1.99 along c of the calculated Pnma cell"}, "vCPU_hours": 21, "longest_run": "Our DFT code, HSEsol DFPT Γ-point phonons with their ground state (36 atoms, 8 k-points): 54 min on 16 vCPUs (AMD EPYC)"}, {"method": "PBE0", "program": "our DFT code", "structure_from": "PBE0", "calculation": "the dielectric response", "qualified_as": {"refractive index": "of the electrons alone, at long wavelengths", "birefringence": "of the electrons alone, at long wavelengths; in size"}, "caution": "Some of these results are doubtful; see the notes after them.", "values": {"static permittivity": 19.0, "electronic permittivity": 3.96, "refractive index": 1.99, "birefringence": 0.015}, "details": {"static permittivity": "a mean over directions, with 17.9 along a, 20.5 along b and 18.6 along c of the calculated Pnma cell", "electronic permittivity": "a mean over directions, with 3.99 along a, 3.97 along b and 3.93 along c of the calculated Pnma cell", "refractive index": "a mean over directions, with 2 along a, 1.99 along b and 1.98 along c of the calculated Pnma cell"}, "vCPU_hours": 22, "longest_run": "Our DFT code, PBE0 DFPT Γ-point phonons with their ground state (36 atoms, 8 k-points): 48 min on 16 vCPUs (AMD EPYC)", "notes_on_the_results": {"notes": ["The field's k-mesh was a little too coarse. So the response is corrected by two thirds of the change that r²SCAN shows from that mesh to a converged one, since HSE06's electronic permittivity changed by about that share in our tests."]}}, {"method": "r²SCAN0", "program": "our DFT code", "structure_from": "r²SCAN0", "calculation": "the dielectric response", "qualified_as": {"refractive index": "of the electrons alone, at long wavelengths", "birefringence": "of the electrons alone, at long wavelengths; in size"}, "values": {"static permittivity": 16.9, "electronic permittivity": 3.79, "refractive index": 1.95, "birefringence": 0.0125}, "details": {"static permittivity": "a mean over directions, with 16 along a, 18 along b and 16.6 along c of the calculated Pnma cell", "electronic permittivity": "a mean over directions, with 3.81 along a, 3.79 along b and 3.77 along c of the calculated Pnma cell", "refractive index": "a mean over directions, with 1.95 along a, 1.95 along b and 1.94 along c of the calculated Pnma cell"}, "vCPU_hours": 32, "longest_run": "Our DFT code, r²SCAN0 DFPT Γ-point phonons with their ground state (36 atoms, 8 k-points): 96 min on 16 vCPUs (AMD EPYC)"}, {"method": "r²SCANh", "program": "our DFT code", "structure_from": "r²SCANh", "calculation": "the dielectric response", "qualified_as": {"refractive index": "of the electrons alone, at long wavelengths", "birefringence": "of the electrons alone, at long wavelengths; in size"}, "values": {"static permittivity": 17.7, "electronic permittivity": 3.99, "refractive index": 2.0, "birefringence": 0.0141}, "details": {"static permittivity": "a mean over directions, with 16.8 along a, 18.9 along b and 17.2 along c of the calculated Pnma cell", "electronic permittivity": "a mean over directions, with 4.02 along a, 3.99 along b and 3.96 along c of the calculated Pnma cell", "refractive index": "a mean over directions, with 2 along a, 2 along b and 1.99 along c of the calculated Pnma cell"}, "vCPU_hours": 26, "longest_run": "Our DFT code, r²SCANh DFPT Γ-point phonons with their ground state (36 atoms, 8 k-points): 66 min on 16 vCPUs (AMD EPYC)"}]}}